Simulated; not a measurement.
{"formula": "CsAgCo2Br6", "space_group": "C2/c", "property": "magnetic ground state among collinear orders", "method": {"name": "r²SCAN+U+rVV10 (U = 2.3 eV on Co)", "program": "dft", "known_error": "On oxides and halides with a U in our tests, it told rightly whether a magnet has a net moment or is an antiferromagnet in 158 of 184, missed measured ordered moments by 0.3 μB on average, and gave an order to 10 of 11 that really have none. Its competing phases and elements may have used any of our builds. Put on one zero, their energies agreed within 0.13 meV per atom in nine of ten, but about one magnetic run in fifty ended in another state."}, "notes": ["The moments are spins alone, and a site's is that within a sphere whose radius is about 0.4 of its atom's shortest bond.", "A label such as Br1 counts that element's sites, in the structure's order.", "In our tests on five chlorides and bromides, the gap in r²SCAN with a U was up to 1.5 eV too narrow."], "caution": "Some of these results are doubtful; see the notes after them.", "values": {"magnetic_order": "antiferromagnetic", "kind_of_order_is_decided_in_this_method": true, "net_moment_μB_per_formula_unit": 0.0, "site_moments_μB": {"Co": [2.58, -2.58], "Br1": [0.04, -0.04], "Br3": [0.04, -0.04]}, "list_of_orders": [{"order": "the ground state's order (spins opposed in all of the Co–Co pairs at 4.36 Å, all at 5.17 Å and none at 5.86 Å)", "energy_meV_per_magnetic_atom": -16.3}, {"order": "spins opposed in all of the Co–Co pairs at 4.36 Å, none at 5.17 Å and none at 5.86 Å", "energy_meV_per_magnetic_atom": -15.9}, {"order": "spins opposed in all of the Co–Co pairs at 4.36 Å, none at 5.17 Å and all at 5.86 Å", "energy_meV_per_magnetic_atom": -15.6}, {"order": "spins opposed in all of the Co–Co pairs at 4.36 Å, all at 5.17 Å and all at 5.86 Å", "energy_meV_per_magnetic_atom": -15.5}, {"order": "parallel spins", "energy_meV_per_magnetic_atom": 0}]}, "structure": {"cell": {"a": 13.909, "b": 12.692, "c": 7.428, "beta": 107.18}, "sites": [["Cs", "4e", 0, 0.199, 0.25], ["Ag", "4e", 0, 0.6106, 0.25], ["Co", "8f", 0.2141, 0.0901, 0.7741], ["Br", "8f", 0.1084, 0.4309, 0.1315], ["Br", "8f", 0.1336, 0.0287, 0.008], ["Br", "8f", 0.1636, 0.2691, 0.7019]], "relaxed_in": "r²SCAN+U+rVV10 (U = 2.3 eV on Co)", "starting_structure": "a calculated one from the Alexandria database"}, "ground_state": {"method": "r²SCAN+U+rVV10", "program": "dft", "energy_above_hull_meV_per_atom": 55}, "notes_on_the_results": {"notes": ["By their coarse meshes of k-points, the list's energies can be several meV off.", "Spins are opposed in all of the Co–Co pairs at 4.36 Å and in all at 5.17 Å. The spins form alternating (001) layers, 3.5 Å apart.", "This is the lowest state found from 11 collinear starts. The list's distances and energies, per Co, are from rougher runs with fewer k-points, on the structure relaxed from parallel spins. With the full k-points, and relaxed only where that promised a gain, this state lies 16.3 meV per Co below parallel spins. Relaxing this order promised next to no gain, so its structure is the one to which the parallel start relaxed. The list leaves out further states, from −8.9 up.", "The electrons with a U may settle in several states, and this is the lowest that a search found in this cell."]}}